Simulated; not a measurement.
{"series": "Core levels after adsorption of O on the bare (110) faces of zinc-blende semiconductors", "what_changes": "the compound", "about": "These values are gathered from the members' own records, and the series may have further members that aren't given here. A pair of members is compared in the methods that have both. The methods disagree on it if two put it in opposite orders, each by more than any stated margin, and it's otherwise too close to tell if one is within that margin. Signs are counted likewise. A percentage is null where the mean size is within the margin. Agreement between methods doesn't show that they're right.", "quantities": [{"quantity": "O 1s binding energy from the clean face's vacuum level, in eV", "methods_and_checks": ["Plane-wave PAW DFT in VASP 6.6.1, as the difference of total energies with and without a core hole, corrected on a surface for the hole's periodic images. Each functional takes the same structure, which r²SCAN+rVV10 in our DFT code relaxed, mostly from a learned potential's proposal. Each element's binding energies are tied to one measured line, so the functionals' agreement on their size shows little, and it's their changes between members that test them. The runs have a frozen core, and on our test molecules r²SCAN's 2p shifts of Al, Si, P and S were on average 6 to 7% larger than all-electron PySCF's, by up to 0.6 eV, and some metals' were off by as large a share or more. A small shift whose initial- and final-state parts nearly cancel can be off by a larger one. A member with unlike atoms of an element gives the sort that its note names. Unless the quantity names an element, that atom can be of another element from one member to the next, as the one that binds comes first. Outside metals each face has its own zero, its vacuum level, so a change of binding energy between faces includes that of their potentials, and spectra wouldn't show it as it stands. Members can differ in their site and coverage, and their own records have the known errors."], "members": [{"member": "bare GaAs(110)", "note": "1s of O, bonded to Ga and As of the surface; its sort is unchecked against measurements", "r²SCAN": 534.79, "HSE06": 534.68, "PBEsol": 534.92}, {"member": "bare InP(110)", "note": "1s of O, bonded to P of the surface; its sort is unchecked against measurements", "r²SCAN": 534.0, "HSE06": 533.81, "PBEsol": 534.16}, {"member": "bare In₀.₅Ga₀.₅As(110)", "note": "1s of O, bonded to As and Ga of the surface; its sort is unchecked against measurements", "r²SCAN": 534.75, "HSE06": 534.63, "PBEsol": 534.87}], "agreement": {"margin": 0.1, "all methods": {"on_each_member's_sign": {"agree": 3, "disagree": 0}, "on_each_pair's_order": {"agree": 2, "disagree": 0, "too_close_to_tell": 1}}, "HSE06 against r²SCAN": {"on_each_member's_sign": {"agree": 3, "disagree": 0}, "on_each_pair's_order": {"agree": 2, "disagree": 0, "too_close_to_tell": 1}, "mean_difference": -0.14, "mean_absolute_difference_as_percent_of_the_mean_size": 0.0, "mean_absolute_difference_in_changes_between_members_as_percent_of_their_mean_size": 10.1}, "PBEsol against r²SCAN": {"on_each_member's_sign": {"agree": 3, "disagree": 0}, "on_each_pair's_order": {"agree": 2, "disagree": 0, "too_close_to_tell": 1}, "mean_difference": 0.137, "mean_absolute_difference_as_percent_of_the_mean_size": 0.0, "mean_absolute_difference_in_changes_between_members_as_percent_of_their_mean_size": 5.1}}}, {"quantity": "shift from the substrate's own line, of a surface atom that the species has changed, in eV", "methods_and_checks": ["Plane-wave PAW DFT in VASP 6.6.1, as the difference of total energies with and without a core hole, corrected on a surface for the hole's periodic images. Each functional takes the same structure, which r²SCAN+rVV10 in our DFT code relaxed, mostly from a learned potential's proposal. Each element's binding energies are tied to one measured line, so the functionals' agreement on their size shows little, and it's their changes between members that test them. The runs have a frozen core, and on our test molecules r²SCAN's 2p shifts of Al, Si, P and S were on average 6 to 7% larger than all-electron PySCF's, by up to 0.6 eV, and some metals' were off by as large a share or more. A small shift whose initial- and final-state parts nearly cancel can be off by a larger one. A member with unlike atoms of an element gives the sort that its note names. Unless the quantity names an element, that atom can be of another element from one member to the next, as the one that binds comes first. Outside metals each face has its own zero, its vacuum level, so a change of binding energy between faces includes that of their potentials, and spectra wouldn't show it as it stands. Members can differ in their site and coverage, and their own records have the known errors."], "members": [{"member": "bare GaAs(110)", "note": "2p3/2 of surface Ga bonded to 2 As, and to O of the species; its sort is unchecked against measurements", "r²SCAN": 0.31, "HSE06": 0.33, "PBEsol": 0.28}, {"member": "bare InP(110)", "note": "2p3/2 of surface P bonded to 3 In, and to O of the species; its sort is unchecked against measurements", "r²SCAN": 1.28, "HSE06": 1.25, "PBEsol": 1.17}, {"member": "bare In₀.₅Ga₀.₅As(110)", "note": "2p3/2 of surface Ga bonded to 2 As, and to O of the species; its sort is unchecked against measurements", "r²SCAN": 0.28, "HSE06": 0.31, "PBEsol": 0.26}], "agreement": {"margin": 0.1, "all methods": {"on_each_member's_sign": {"agree": 3, "disagree": 0}, "on_each_pair's_order": {"agree": 2, "disagree": 0, "too_close_to_tell": 1}}, "HSE06 against r²SCAN": {"on_each_member's_sign": {"agree": 3, "disagree": 0}, "on_each_pair's_order": {"agree": 2, "disagree": 0, "too_close_to_tell": 1}, "mean_difference": 0.00667, "mean_absolute_difference_as_percent_of_the_mean_size": 4.3, "mean_absolute_difference_in_changes_between_members_as_percent_of_their_mean_size": 6.0}, "PBEsol against r²SCAN": {"on_each_member's_sign": {"agree": 3, "disagree": 0}, "on_each_pair's_order": {"agree": 2, "disagree": 0, "too_close_to_tell": 1}, "mean_difference": -0.0533, "mean_absolute_difference_as_percent_of_the_mean_size": 8.6, "mean_absolute_difference_in_changes_between_members_as_percent_of_their_mean_size": 9.0}}}]}